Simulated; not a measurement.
{"formula": "ScTi2Ga2", "space_group": "P4/mbm", "property": "orbital make-up of the electronic states", "method": {"name": "r²SCAN, with Löwdin's projections of the states", "program": "our DFT code", "known_error": "In our tests on 61 crystals, our DFT code and VASP agreed within 0.05 eV on a centre and 1 point on a share nine times in ten, but another choice of orbitals often changes a share by 10 to 60% of itself, and typically moves a centre by 0.1 eV, or by 0.3 for an early metal's d and 0.7 for a metal's p."}, "notes": ["Our DFT code projects the states on free atoms' orbitals, made orthogonal by Löwdin's method, and our own script averages over energy, so counts and shares are approximate.", "A shell's centre is the mean energy of the middle 80% of its filled states, over all its element's atoms, and its marks are the means around their 10% and 90% points. Its count includes its share of the bonds, so a formally empty shell has one too.", "Energies are from the Fermi level, and states are counted down to −17 eV. A shell may have gaps between its marks, so its centre is a mean and needn't be a level. Weight in a distant band can pull a mark far out, and the centre too.", "Densities of states are of both spins, and are converged to about 5%, except beside narrow peaks and in dips. Those at the Fermi level are averaged over about 0.1 eV, so beside a steep edge they take in its tail.", "The rest of the states lies in shells that aren't named, such as most elements' outer s, or in no orbital, as between the atoms. Most metals' empty p shells aren't projected on, so their neighbours' counts and shares take in part of that weight.", "The d shell of Sc is wide enough to take in part of the neighbours' states, so its weight in the filled states and at the Fermi level can be too high.", "The remaining notes are on the crystal's structure and ground state.", "r²SCAN can give a metal moments that are too large, or that the real one lacks, and can choose the wrong order."], "structure": {"cell": {"a": 7.236, "c": 3.391}, "sites": [["Sc", "2a", 0, 0, 0], ["Ti", "4h", 0.1738, 0.6738, 0.5], ["Ga", "4g", 0.3744, 0.8744, 0]], "relaxed_in": "r²SCAN", "starting_structure": "a calculated one from the Alexandria database"}, "values": {"filled_shells": {"Sc 3d": {"electrons_per_atom": 1.8, "centre_eV": -1.2, "lower_mark_eV": -4.2, "upper_mark_eV": -0.2}, "Ti 3d": {"electrons_per_atom": 2.9, "centre_eV": -1.18, "lower_mark_eV": -3.8, "upper_mark_eV": -0.2}, "Ga 4s": {"electrons_per_atom": 1.2, "centre_eV": -6.63, "lower_mark_eV": -8.7, "upper_mark_eV": -3.5}, "Ga 4p": {"electrons_per_atom": 2.6, "centre_eV": -2.43, "lower_mark_eV": -5.9, "upper_mark_eV": -0.9}}, "states_at_the_fermi_level_per_eV_per_atom": 0.95, "mean_states_per_eV_per_atom_in_ranges_from_the_fermi_level": {"−1.5 to 0 eV": 0.95, "−0.3 to 0 eV": 0.77, "0 to 0.3 eV": 0.89, "0 to 1.5 eV": 0.71}, "shares_at_the_fermi_level_percent": {"Ti 3d": 58, "Sc 3d": 24, "Ga 4p": 8, "the rest": 9}, "states_at_the_fermi_level_per_eV_per_atom_of_its_element": {"Sc 3d": 1.17, "Ti 3d": 1.39, "Ga 4s": 0.006, "Ga 4p": 0.19}}, "ground_state": {"method": "r²SCAN", "program": "our DFT code", "energy_above_hull_meV_per_atom": 94, "magnetic_order": "antiferromagnetic"}, "notes_on_the_results": {"notes": ["Within 1.5 eV of the Fermi level the density of states, per eV and atom and averaged over about 0.1 eV, is highest (1.19) at −0.55 eV. It stays above half of that from −1.78 to +0.33 eV, which reaches beyond those 1.5 eV. Within 1.5 eV of the Fermi level it is lowest (0.44) at +0.50 eV."]}, "run_times": {"this_property": ["Our DFT code, r²SCAN single point with density of states (20 atoms, 150 k-points, 810-point k-mesh for the density of states, spin-polarised): 93 s on 16 vCPUs (Intel Xeon)."]}}